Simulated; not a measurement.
{"fragment": "Sc(Me-amd)Cp2", "formula": "ScC14H19N2", "covered_by": "(Cp)*, 4 in the cell, or 2.0 a nm²", "abbreviations": {"Me-amd": "N,N'-dimethylacetamidinate, C4H9N2", "Cp": "cyclopentadienyl, C5H5"}, "face": "Al₃Sc(111)", "about": "Part of a network of reactions for the thermal atomic layer deposition of Al3Sc on itself. The slab was cut from the crystal at rev-vdW-DF2's lattice (a = 4.094 Å), and is 7.3 Å thick, with its lowest 50% of atoms held and Al and Sc outermost. In rev-vdW-DF2 it had the lowest surface energy of 9 endings of 5 low-index faces that aren't polar, each in its smallest cell, at chemical potentials midway between those of the film's equilibria with its two neighbouring solids. In rev-vdW-DF2's tests of this slab with Cl, CO and an adatom, a finer k-mesh than the energies' moved an energy of adsorption by up to 0.03 eV (2.3%), a wider cell (where the site was the same) by 0.04 eV (2.8%), and more held layers by 0.11 eV (7.6%), where the percentages are of those energies' mean size.", "method": "Plane-wave PAW DFT in our DFT code. rev-vdW-DF2 made the structures and vibrations, from starts that learned potentials proposed, and r²SCAN+rVV10, optB88-vdW and RPBE are single points on those structures. optB88-vdW is close kin to rev-vdW-DF2, so their agreement shows little. RPBE has no dispersion, so it binds large fragments too weakly, to the slab and to each other. A star marks what is adsorbed. Energies are electronic, with no zero-point energy unless they say so. PET-MAD ran with D3 dispersion. The slab is Al84Sc28, with its lowest 56 atoms held, in a cell of 2.03 nm² by 30 Å, with a dipole correction. Its k-mesh is 2×2 shifted for structures and 2×2 shifted for energies, which are extrapolated from a Gaussian smearing of 0.2 eV. Each energy had a search for lower electronic states. rev-vdW-DF2's also tested for a magnet, and the other methods have spin only where it found one. In a bond or a structure the slab's atoms are marked (s) and the layer's (l), and z is from the slab's highest atom under the layer alone. Atoms count as bonded within 1.22 times the sum of their covalent radii plus 0.1 Å, and hollows of different stacking aren't told apart. Wavenumbers are with the slab held still, so by the reduced mass the stretch of a bond to one of its atoms is too low, by up to about half where that atom is much the lighter. The layer is held still too, so the stretch of a heavy atom's bond to one of its light atoms can be several times too low. The layer's copies are spectators, and whatever the equation names is added to them. Every structure has that same count, which stay whole on the slab but are arranged anew, and its energy is taken against the layer alone, as its own search arranged it, which needn't be the lowest way. What is added can squeeze the spectators into the rest of a small cell, which can cost more than on a wide face at this coverage. Only a metal atom that is added, bare or in a complex, may bond to spectators, and not if one of its ligands is their like. Any other bond to one counts as another species, and so as another step. Whether such a layer would form, or last at a process's temperature, isn't tested here.", "the_layer_alone_in_rev-vdW-DF2": {"copies_by_their_bonds": {"C to 1 Sc (×5)": 4}}, "known_errors": ["Against 9 binding energies of H, O and small molecules on Ru, Rh and Ir, derived from measurements, the mean absolute error was 0.33 eV (29% of the mean size) in rev-vdW-DF2, 0.49 (43%) in r²SCAN+rVV10, 0.33 (29%) in optB88-vdW and 0.29 (25%) in RPBE. In rev-vdW-DF2, all of them were too strong. RPBE's error is mostly that of NH₃ and two alkanes, which it binds too weakly or not at all. In rev-vdW-DF2, 7 differences between them of over 0.2 eV (0.61 on average) were 25% off, and 100% had the right sign. So rev-vdW-DF2 missed our pass mark (0.2 eV and 25%, with differences under 50% off and 85% right in sign). Trends between faces are barely tested. No measured case had a halogen, a precursor or a large ligand, or was on Mo or a compound.", "In all 26 whole reactions that were checked against tabulated enthalpies (of metal halides, carbonyls and RuO₄), all four methods put the way from the gaseous precursor to the film too far uphill, by a mean 1.6 to 1.9 eV a molecule (47% to 57% of the mean size). Their spread doesn't show this error, and how it's shared among the steps is unknown.", "That check is of clean faces. Among spectators only two values were checked, water's binding among O on Ru and CO's barrier to burning among O on Rh (with 0.44 of a layer, against the measured 0.5), and the mean absolute error was 0.18 eV (20% of the mean size) in rev-vdW-DF2, 0.33 (37%) in r²SCAN+rVV10, 0.18 (21%) in optB88-vdW and 0.27 (30%) in RPBE. These are too few for a pass.", "A lower arrangement may exist. A fragment that is no step's reactant has seldom had such a start.", "Of 161 random states and tops on covered faces, a search twice as long from another seed found one lower by over 0.1 eV for 29 (18%), by 1.12 eV at most, and only a higher one for 25. It found one for 1 of the 2 that had none.", "In 14 random cases with no spin in the narrower cells, VASP's r²SCAN+rVV10 gave the saddles' heights over their two ends within 0.008 eV of this program's on average (1.0% of their mean size), and 0.04 eV at worst."], "search": "The learned potential PET-MAD relaxed 56 starts, and then 32 changes to the lowest. The starts brought the free molecule down onto the layer or into a hole in it, or took its poses from the clean face, so a lower form may lie behind a barrier. One more had DFT's state on the clean face, held while the spectators settled. Another learned potential relaxed the lowest again. DFT relaxed 6 of the proposed structures.", "reaction": "Sc(Me-amd)Cp2(g) → Sc(Me-amd)Cp2*", "its_energy_eV": {"covered": {"rev-vdW-DF2": -1.04, "r²SCAN+rVV10": -1.05, "optB88-vdW": -1.31, "RPBE": 0.5, "range": "1.81 eV, 186% of their mean size (0.27 eV without RPBE)", "signs": "differ, but only by RPBE's"}, "clean": {"rev-vdW-DF2": -1.25, "r²SCAN+rVV10": -1.29, "optB88-vdW": -1.32, "RPBE": 0.13}}, "rise_from_the_clean_face_eV": {"rev-vdW-DF2": 0.21, "r²SCAN+rVV10": 0.25, "optB88-vdW": 0.01, "RPBE": 0.37, "range": "0.36 eV, 171% of their mean size (0.24 eV without RPBE)", "signs": "too near zero to tell"}, "in_rev-vdW-DF2": {"bonded": "C to 1 Sc", "bonded_on_the_clean_face": "C to 1 Sc (×5)", "bonds_to_the_slab_Å": {"C31–Sc(s)": [2.82]}, "own_bonds_Å": {"Sc1–N6": 2.18, "C2–N6": 1.45, "Sc1–C7": 2.59, "N6–C7": 1.34, "C7–C8": 1.5, "Sc1–N12": 2.17, "C7–N12": 1.34, "N12–C13": 1.44, "Sc1–C17": 2.48, "Sc1–C19": 2.48, "C17–C19": 1.42, "Sc1–C21": 2.5, "C19–C21": 1.42, "Sc1–C23": 2.51, "C21–C23": 1.42, "Sc1–C25": 2.5, "C17–C25": 1.42, "C23–C25": 1.42, "Sc1–C27": 2.55, "Sc1–C29": 2.51, "C27–C29": 1.42, "Sc1–C31": 2.49, "C29–C31": 1.42, "Sc1–C33": 2.51, "C31–C33": 1.42, "Sc1–C35": 2.55, "C27–C35": 1.42, "C33–C35": 1.42}, "bader_charge_e": -0.07, "bader_charges_e": {"Sc1": 1.79, "C2": 0.36, "N6": -1.2, "C7": 0.99, "C8": 0.01, "N12": -1.21, "C13": 0.37, "C17": -0.14, "C19": -0.17, "C21": -0.14, "C23": -0.15, "C25": -0.12, "C27": -0.13, "C29": -0.16, "C31": -0.25, "C33": -0.13, "C35": -0.14}, "work_function_eV": {"the_layer_alone": 3.96, "with_it": 3.66}, "wavenumbers_cm-1": "21 25 30 40 45 49 55 64 83 88 90 99 115 127 135 149 192 212 220 228 240 251 263 274 294 333 364 383 543 554 574 602 606 607 610 759 762 769 774 780 788 795 829 832 833 835 866 872 876 886 947 995 1004 1006 1006 1007 1043 1049 1051 1053 1058 1077 1087 1111 1122 1124 1135 1202 1238 1248 1342 1349 1354 1356 1361 1377 1397 1414 1420 1421 1421 1427 1431 1435 1440 1441 1447 1467 1512 2858 2871 2898 2909 2945 2951 2994 2997 3006 3055 3109 3113 3117 3119 3132 3134 3137 3146 3149", "to_the_nearest_spectators_Å": ["H34–H(l) 2.18", "H34–H(l) 2.32", "H3–H(l) 2.40"], "structure_Å": "Sc1 0.00 0.00 4.80; C2 2.56 -2.05 3.74; H3 1.80 -2.68 3.24; H4 3.35 -1.86 2.99; H5 3.00 -2.66 4.55; N6 1.93 -0.84 4.21; C7 2.58 0.07 4.94; C8 4.06 0.00 5.23; H9 4.21 -0.26 6.29; H10 4.53 0.98 5.06; H11 4.57 -0.74 4.61; N12 1.80 1.03 5.43; C13 2.34 2.13 6.21; H14 1.52 2.81 6.47; H15 2.81 1.80 7.15; H16 3.09 2.71 5.64; C17 -0.22 -0.61 7.19; H18 0.34 -0.04 7.93; C19 -1.53 -0.31 6.72; H20 -2.15 0.53 7.04; C21 -1.89 -1.31 5.78; H22 -2.84 -1.36 5.24; C23 -0.81 -2.21 5.65; H24 -0.78 -3.08 5.00; C25 0.22 -1.79 6.53; H26 1.18 -2.27 6.66; C27 -1.91 1.35 3.80; H28 -2.82 1.52 4.38; C29 -1.67 0.26 2.94; H30 -2.35 -0.57 2.73; C31 -0.37 0.44 2.37; H32 0.18 -0.30 1.77; C33 0.18 1.63 2.90; H34 1.18 2.00 2.72; C35 -0.78 2.20 3.78; H36 -0.65 3.12 4.35; Sc(s) -0.38 0.64 -0.44; H(l) 0.87 4.12 2.33; H(l) 3.15 0.89 2.18; H(l) 0.92 -4.70 2.28"}, "run_times": ["a search for a fragment's layers with the learned potential PET-MAD (192 atoms): 4,096 s on 16 vCPUs (AMD EPYC).", "anneals by molecular dynamics, and relaxations with a learned potential, and not DFT (152 atoms): 189 s on one shared H100.", "relaxations with a learned potential, and not DFT, 2 runs (152 to 188 atoms): 2 to 3 s each on one shared H100.", "rev-vdW-DF2 relaxation of a slab in our DFT code, 10 runs (152 to 188 atoms): 259 to 1,352 s each on 16 vCPUs (AMD EPYC, Intel Xeon).", "rev-vdW-DF2 single point on a slab in our DFT code, with a search for lower electronic states, 5 runs (152 to 188 atoms): 37 to 307 s each on 16 vCPUs (AMD EPYC, Intel Xeon).", "a search for a fragment's poses with the learned potential PET-MAD (148 atoms): 2,035 s on 16 vCPUs (AMD EPYC).", "a search for a fragment's poses among spectators with the learned potential PET-MAD (188 atoms): 1,022 s on 16 vCPUs (Intel Xeon).", "a search for spectators' places around a held fragment with the learned potential PET-MAD (188 atoms): 359 s on 16 vCPUs (AMD EPYC).", "r²SCAN+rVV10 single point on a slab in our DFT code, with a search for lower electronic states, 2 runs (152 to 188 atoms): 163 to 229 s each on 16 vCPUs (AMD EPYC, Intel Xeon).", "optB88-vdW single point on a slab in our DFT code, with a search for lower electronic states, 2 runs (152 to 188 atoms): 53 to 296 s each on 16 vCPUs (AMD EPYC, Intel Xeon).", "RPBE single point on a slab in our DFT code, with a search for lower electronic states, 2 runs (152 to 188 atoms): 42 to 83 s each on 16 vCPUs (AMD EPYC, Intel Xeon).", "rev-vdW-DF2 force constants of an adsorbate by finite differences in our DFT code, 6 runs (188 atoms): 1,634 to 2,543 s each on 16 vCPUs (Intel Xeon)."]}